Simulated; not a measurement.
{"formula": "As3P", "space_group": "Cmcm", "property": "orbital make-up of the electronic states", "method": {"name": "r²SCAN, with Löwdin's projections of the states", "program": "our DFT code", "known_error": "In our tests on 61 crystals, our DFT code and VASP agreed within 0.05 eV on a centre and 1 point on a share nine times in ten, but another choice of orbitals often changes a share by 10 to 60% of itself, and typically moves a centre by 0.1 eV, or by 0.3 for an early metal's d and 0.7 for a metal's p."}, "notes": ["Our DFT code projects the states on free atoms' orbitals, made orthogonal by Löwdin's method, and our own script averages over energy, so counts and shares are approximate.", "A shell's centre is the mean energy of the middle 80% of its filled states, over all its element's atoms, and its marks are the means around their 10% and 90% points. Its count includes its share of the bonds, so a formally empty shell has one too.", "Energies are from the Fermi level, and states are counted down to −17 eV. A shell may have gaps between its marks, so its centre is a mean and needn't be a level. Weight in a distant band can pull a mark far out, and the centre too.", "Densities of states are of both spins, and are converged to about 5%, except beside narrow peaks and in dips. Those at the Fermi level are averaged over about 0.1 eV, so beside a steep edge they take in its tail.", "The rest of the states lies in shells that aren't named, such as most elements' outer s, or in no orbital, as between the atoms."], "values": {"filled_shells": {"As 4s": {"electrons_per_atom": 1.8, "centre_eV": -11.15, "lower_mark_eV": -14.4, "upper_mark_eV": -4.3}, "As 4p": {"electrons_per_atom": 3.2, "centre_eV": -4.28, "lower_mark_eV": -10.1, "upper_mark_eV": -1.4}, "P 3p": {"electrons_per_atom": 3.3, "centre_eV": -4.21, "lower_mark_eV": -10.0, "upper_mark_eV": -1.5}}, "states_at_the_fermi_level_per_eV_per_atom": 0.069, "mean_states_per_eV_per_atom_in_ranges_from_the_fermi_level": {"−1.5 to 0 eV": 0.27, "−0.3 to 0 eV": 0.078, "0 to 0.3 eV": 0.048, "0 to 1.5 eV": 0.32}, "shares_at_the_fermi_level_percent": {"As 4p": 59, "P 3p": 18, "As 4s": 14, "the rest": 9}, "states_at_the_fermi_level_per_eV_per_atom_of_its_element": {"As 4s": 0.013, "As 4p": 0.055, "P 3p": 0.051}}, "structure": {"cell": {"a": 7.184, "b": 8.588, "c": 5.42}, "sites": [["As", "4c", 0, 0.2275, 0.25], ["As", "8g", 0.2455, 0.5334, 0.25], ["P", "4c", 0, 0.7144, 0.25]], "relaxed_in": "r²SCAN", "starting_structure": "a calculated one from the Alexandria database"}, "ground_state": {"method": "r²SCAN", "program": "our DFT code", "energy_above_hull_meV_per_atom": 77, "magnetic_order": "none"}, "notes_on_the_results": {"notes": ["Within 1.5 eV of the Fermi level the density of states, per eV and atom and averaged over about 0.1 eV, is highest (0.64) at the upper end of that range. Within 1.5 eV of the Fermi level it is lowest (0.044) at +0.10 eV."]}, "run_times": {"this_property": ["Our DFT code, r²SCAN single point with density of states (8 atoms, 7×7×7 k-mesh, 12×12×12 k-mesh for the density of states): 20 s on 16 vCPUs (AMD EPYC)."]}}